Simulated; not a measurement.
{"formula": "NiPdPt", "space_group": "Cmcm", "property": "magnetic moments under pressure", "method": {"name": "r²SCAN, from cells of slightly less and more volume with the shape and atoms relaxed, at 0 K", "program": "dft", "known_error": "In our tests of r²SCAN on three strongly magnetic metals, the net moment's fall with pressure was within 12% of the measured one in two of them, but three times too small in YFe₂, and in 29 crystals whose d ln m/d ln V was 1 or more, another meta-GGA found no magnetic order in half, and typically differed by a factor of two in the rest."}, "notes": ["The values leave out spin–orbit coupling.", "The remaining notes are on the crystal's structure and ground state.", "r²SCAN can give a metal moments that are too large, or that the real one lacks, and can choose the wrong order."], "caution": "Some of these results are doubtful; see the notes after them.", "values": {"log_moment_slope_with_log_volume": 0.13, "hydrostatic_bulk_modulus_GPa": 195}, "structure": {"cell": {"a": 2.706, "b": 15.435, "c": 3.99}, "sites": [["Ni", "4c", 0, 0.0455, 0.25], ["Pd", "4c", 0, 0.2058, 0.25], ["Pt", "4c", 0, 0.3924, 0.25]], "relaxed_in": "r²SCAN", "starting_structure": "a calculated one from the Alexandria database"}, "ground_state": {"method": "r²SCAN", "program": "dft", "energy_above_hull_meV_per_atom": 46, "magnetic_order": "ferromagnetic"}, "notes_on_the_results": {"notes": ["With 2% less and more volume (steps of 0.02 in ln V), and the shape and atoms relaxed, in the same magnetic order, the pressure changes by +4.10 and −3.69 GPa, which is a bulk modulus of 195 GPa. Each 1% of volume changes a by 0.28%, b by 0.39% and c by 0.33%.", "The integral of the spin density's size, which is 0.63 μB per atom, changes by −0.23% when squeezed and by +0.31% when stretched, so d ln m/d ln V is 0.13. The net moment changes by −0.003 and +0.005 μB per formula unit.", "Its elastic constants didn't settle whether the structure is mechanically stable, and these results are for it with its symmetry kept."]}, "run_times": {"this_property": ["r²SCAN relaxation in a fixed cell, 8 runs (6 atoms, 1,188 k-points, spin-polarised): from 17 s (3 steps) to 42 s (2 steps) on 16 vCPUs, summing to 3.5 min."]}}